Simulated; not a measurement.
{"formula": "BiOI", "space_group": "P4/nmm", "property": "orbital make-up of the electronic states", "method": {"name": "r²SCAN+rVV10, with Löwdin's projections of the states", "program": "our DFT code", "known_error": "In our tests on 61 crystals, our DFT code and VASP agreed within 0.05 eV on a centre and 1 point on a share nine times in ten, but another choice of orbitals often changes a share by 10 to 60% of itself, and typically moves a centre by 0.1 eV, or by 0.3 for an early metal's d and 0.7 for a metal's p."}, "notes": ["Our DFT code projects the states on free atoms' orbitals, made orthogonal by Löwdin's method, and our own script averages over energy, so counts and shares are approximate.", "A shell's centre is the mean energy of the middle 80% of its filled states, over all its element's atoms, and its marks are the means around their 10% and 90% points. Its count includes its share of the bonds, so a formally empty shell has one too.", "What a shell has below the lowest energy that is counted, as in the 2s bands of N, O and F, is left out, so its count can be short.", "Energies are from the valence-band top, and states are counted down to −12 eV, or −17 for Bi 6s. A shell may have gaps between its marks, so its centre is a mean and needn't be a level. Weight in a distant band can pull a mark far out, and the centre too.", "The shares of the highest filled and the lowest empty state are means over any states that are degenerate with them. Those within 0.3 eV can differ, since a flatter band nearby can outweigh that state.", "The rest of the states lies in shells that aren't named, such as most elements' outer s, or in no orbital, as between the atoms.", "These states are calculated without spin–orbit coupling, which would split Bi 6p and I 5p.", "The remaining notes are on the crystal's structure and ground state.", "The gap in r²SCAN+rVV10 is typically 20 to 30% too narrow, by our tests.", "With spin–orbit coupling a gap in r²SCAN+rVV10 is usually too narrow, so it needn't be nearer the real one than the gap without."], "values": {"filled_shells": {"Bi 6s": {"electrons_per_atom": 1.8, "centre_eV": -9.13, "lower_mark_eV": -11.0, "upper_mark_eV": -1.7}, "Bi 6p": {"electrons_per_atom": 1.6, "centre_eV": -3.89, "lower_mark_eV": -6.4, "upper_mark_eV": -1.7}, "O 2p": {"electrons_per_atom": 5.0, "centre_eV": -3.37, "lower_mark_eV": -6.5, "upper_mark_eV": -1.3}, "I 5p": {"electrons_per_atom": 5.3, "centre_eV": -1.24, "lower_mark_eV": -3.2, "upper_mark_eV": -0.3}}, "shares_within_0.3_eV_of_the_valence_band_top_percent": {"I 5p": 87, "O 2p": 6, "Bi 6s": 3, "Bi 6p": 2, "the rest": 1}, "shares_within_0.3_eV_of_the_conduction_band_bottom_percent": {"Bi 6p": 76, "I 5p": 4, "O 2p": 2, "the rest": 18}, "shares_of_the_highest_filled_state_percent": {"I 5p": 98, "O 2p": 1, "the rest": 1}, "shares_of_the_lowest_empty_state_percent": {"Bi 6p": 78, "I 5p": 3, "the rest": 18}}, "structure": {"origin_choice": 2, "cell": {"a": 3.99, "c": 9.239}, "sites": [["Bi", "2c", 0.25, 0.25, 0.1319], ["O", "2a", 0.75, 0.25, 0], ["I", "2c", 0.25, 0.25, 0.6689]], "relaxed_in": "r²SCAN+rVV10", "starting_structure": "a measured one from the Crystallography Open Database"}, "ground_state": {"method": "r²SCAN+rVV10", "program": "our DFT code", "energy_above_hull_meV_per_atom": 0, "magnetic_order": "none"}, "run_times": {"this_property": ["Our DFT code, r²SCAN+rVV10 single point with density of states (6 atoms, 147 k-points, 1,176-point k-mesh for the density of states): 11 s on 16 vCPUs (AMD EPYC)."]}}